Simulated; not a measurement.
{"material": "amorphous Si₁₇Se₈₃", "family": "selector and phase-change alloys", "design": {"base": "Se", "second": "Si", "second_percent": 17, "third": null, "third_percent": 0, "fourth": null, "fourth_percent": 0}, "nominal_atomic_percent": {"Se": 83.0, "Si": 17.0}, "method": "One cell of this glass, which learned potentials quenched from the melt and DFT then relaxed. One cell's values scatter about the glass's. The melts were cooled under a load, which was chosen to bring six trial glasses near their measured densities. So fast a quench leaves more disorder than a real glass has, and the composition may really crystallise or unmix. VASP then calculated the cells in r²SCAN+rVV10 at one k-point, without spin. A cell counts as relaxed if no force is over 0.15 eV/Å. A learned potential proposes how the ions follow a strain or a field, and directions in which it slides are pinned. That can leave one cell's modulus a fifth too high. The moduli are Voigt's averages, an upper bound. Neighbours are counted within 0.4 Å of the sum of their covalent radii but not across four-membered rings, and their means are over the atoms. The mean bond length averages each kind of bond's median. The formation energy is from the elements' crystals and molecules, whose runs had their own cutoff and k-meshes, with no correction. The electrons' responses are plain r²SCAN's. The spectrum is of independent electrons on a finer mesh, with the empty bands raised by HSE06's shift. Tauc's line is fitted where α is 100,000 to 400,000 per cm. The index is at 1550 nm, from that spectrum alone. The index leaves out the defects' absorption, below the Tauc gap or under 0.25 eV in r²SCAN. A nearly gapless cell's index can be a fifth from the others'.", "check_against_measurements": {"summary": "Against measurements on chalcogenide films and glasses, this method's mean error, and its root-mean-square error in a change, were: density 3% low and 4% (32 cases, and 1 with no value); Young's modulus 14% low and 20% (32 cases); index 7% high and 11% (18 cases); dielectric constant κ 4% high and 24% (8 cases, and 2 with no value); Tauc gap 22% low and 29% (27 cases). Over amorphous materials of all sorts, they were 1% high and 2% for 50 bond lengths, and 1% high and 13% for 53 coordination numbers. Between like materials the Tauc gap did no better than predicting no change. There were too few cases to judge dielectric constant κ. No formation energy or thermal conductivity was compared.", "properties": {"density": {"bar": "met", "least_change_taken_as_resolved": "10%"}, "Young's modulus": {"bar": "missed, with an error in a change of 20%, against a bar of 13% and 44% for predicting no change", "least_change_taken_as_resolved": "22%"}, "refractive index": {"bar": "missed, with an error in a change of 11%, against a bar of 3.5% and 22% for predicting no change", "least_change_taken_as_resolved": "13%"}, "mean bond length": {"bar": "missed, with an error in a change of 2.7% among films, against a bar of 2% and 22% for predicting no change", "least_change_taken_as_resolved": "4%"}, "mean coordination number": {"bar": "missed, with an error in a change of 13% (15% among films), against a bar of 10% and 69% for predicting no change", "least_change_taken_as_resolved": "17%"}}, "failed": {"Tauc gap, between like materials": "an error in a change of 29%, against a bar of 9% and 24% for predicting no change"}}, "atoms_in_the_cell": {"Se": 83, "Si": 17}, "density_g_per_cm3": 3.759, "youngs_modulus_gpa": 11.216, "mean_coordination": 2.34, "mean_bond_length_angstrom": 2.324, "formation_energy_ev_per_atom": -0.161, "bulk_modulus_gpa": 9.222, "shear_modulus_gpa": 4.323, "failures": [], "structure_from_the_learned_potential": {"cubic_cell_side_angstrom": 14.55, "positions_angstrom": {"Se": [[3.271, 9.622, 7.375], [13.05, 7.503, 6.464], [6.778, 6.517, 12.311], [12.118, 5.251, 2.415], [7.748, 10.181, 13.125], [8.954, 0.961, 13.896], [5.957, 10.744, 1.573], [13.193, 13.101, 4.087], [14.301, 10.222, 2.258], [11.913, 8.586, 4.733], [9.181, 5.713, 10.015], [2.686, 0.561, 6.862], [0.405, 3.631, 11.29], [0.818, 3.407, 5.634], [4.258, 3.79, 4.037], [8.679, 9.066, 7.91], [6.922, 10.71, 7.983], [14.107, 9.3, 7.639], [2.107, 7.251, 2.256], [2.312, 11.585, 8.309], [10.328, 14.077, 6.133], [9.387, 12.209, 5.076], [4.959, 9.642, 10.772], [10.628, 10.368, 7.91], [12.01, 0.202, 8.769], [5.644, 7.021, 8.262], [9.854, 10.454, 1.615], [2.85, 10.589, 3.88], [3.409, 5.003, 12.764], [4.129, 8.265, 14.354], [7.486, 13.249, 11.184], [3.316, 13.763, 2.767], [8.711, 3.944, 0.839], [11.255, 3.28, 10.45], [12.706, 7.312, 1.384], [12.179, 4.974, 13.333], [9.243, 4.427, 6.366], [12.036, 2.048, 0.916], [0.309, 12.476, 12.916], [8.611, 3.246, 13.182], [1.89, 6.369, 7.638], [5.206, 3.451, 7.511], [14.154, 8.132, 9.649], [0.752, 7.186, 4.26], [8.093, 9.175, 4.318], [7.718, 7.624, 10.379], [3.857, 12.954, 11.37], [7.503, 7.399, 1.225], [2.897, 8.457, 10.834], [5.804, 8.676, 4.654], [2.263, 0.997, 13.16], [7.747, 12.994, 3.643], [1.356, 4.152, 7.881], [5.582, 14.268, 8.195], [10.226, 7.781, 13.369], [5.539, 14.145, 14.462], [0.609, 7.098, 12.994], [0.034, 10.731, 11.281], [7.528, 5.385, 5.007], [2.532, 12.903, 6.271], [13.234, 14.287, 10.693], [5.212, 4.675, 2.09], [12.04, 8.221, 10.788], [0.43, 1.233, 6.23], [10.807, 11.598, 9.904], [14.078, 14.314, 2.207], [0.757, 3.948, 0.607], [11.646, 11.268, 13.327], [1.414, 13.203, 1.476], [12.813, 1.246, 13.322], [8.238, 1.807, 9.045], [12.413, 2.503, 8.558], [2.655, 10.138, 14.533], [6.783, 2.925, 1.698], [4.427, 0.871, 1.554], [10.084, 5.996, 7.888], [5.736, 12.576, 4.813], [5.4, 1.879, 11.378], [9.453, 14.335, 12.025], [3.972, 6.629, 6.545], [7.217, 1.669, 5.273], [0.885, 14.383, 9.756], [11.852, 0.442, 4.62]], "Si": [[12.859, 3.21, 12.085], [6.668, 0.503, 10.066], [13.017, 4.07, 0.702], [9.894, 9.963, 13.932], [13.61, 8.268, 3.204], [12.287, 10.447, 11.276], [5.235, 9.26, 8.548], [1.783, 13.812, 11.765], [1.938, 9.512, 2.06], [6.079, 3.663, 5.427], [1.137, 4.868, 13.084], [4.348, 0.258, 12.622], [6.604, 1.63, 7.454], [2.872, 7.229, 12.748], [5.127, 10.64, 3.695], [7.82, 9.497, 2.08], [7.951, 7.936, 13.613]]}}, "structure_relaxed_by_dft": {"cubic_cell_side_angstrom": 14.591, "positions_angstrom": {"Se": [[3.272, 9.678, 7.39], [13.146, 7.348, 6.476], [6.776, 6.559, 12.289], [12.139, 5.235, 2.428], [7.753, 10.202, 13.192], [9.018, 1.142, 13.764], [5.977, 10.764, 1.628], [13.381, 13.023, 4.085], [14.368, 10.211, 2.346], [11.997, 8.459, 4.78], [9.2, 5.803, 10.065], [2.758, 0.599, 6.828], [0.377, 3.725, 11.287], [0.851, 3.449, 5.659], [4.319, 3.758, 3.978], [8.629, 9.014, 7.928], [6.932, 10.713, 8.116], [14.08, 9.162, 7.718], [2.193, 7.273, 2.238], [2.299, 11.646, 8.289], [10.555, 13.811, 6.124], [9.449, 12.116, 4.939], [4.933, 9.659, 10.827], [10.568, 10.343, 7.971], [12.149, 0.383, 8.681], [5.625, 7.033, 8.284], [9.856, 10.428, 1.638], [2.877, 10.597, 3.949], [3.399, 5.064, 12.77], [4.124, 8.341, 14.402], [7.468, 13.274, 11.3], [3.315, 13.785, 2.727], [8.713, 4.156, 0.551], [11.293, 3.353, 10.448], [12.772, 7.288, 1.418], [12.185, 4.995, 13.399], [9.238, 4.48, 6.429], [12.08, 2.025, 0.856], [0.239, 12.541, 12.892], [8.384, 3.353, 12.986], [1.901, 6.436, 7.593], [5.189, 3.431, 7.583], [14.205, 8.058, 9.747], [0.849, 7.136, 4.249], [8.133, 9.09, 4.323], [7.758, 7.714, 10.36], [3.859, 12.942, 11.499], [7.474, 7.392, 1.207], [2.834, 8.555, 10.905], [5.831, 8.736, 4.747], [2.229, 0.974, 13.224], [7.76, 13.073, 3.653], [1.315, 4.238, 7.913], [5.582, 14.259, 8.215], [10.213, 7.774, 13.426], [5.621, 14.379, 14.534], [0.584, 7.146, 13.078], [14.565, 10.77, 11.278], [7.498, 5.412, 5.077], [2.595, 12.967, 6.251], [13.31, 14.357, 10.58], [5.35, 5.121, 2.378], [12.095, 8.158, 10.881], [0.479, 1.264, 6.224], [10.702, 11.477, 10.032], [14.078, 14.134, 2.068], [0.752, 3.965, 0.583], [11.663, 11.26, 13.398], [1.458, 13.118, 1.423], [12.918, 1.289, 13.327], [8.226, 1.752, 9.131], [12.532, 2.698, 8.568], [2.674, 10.214, 0.04], [6.888, 3.334, 1.752], [4.403, 0.935, 1.604], [10.107, 6.059, 7.924], [5.772, 12.649, 4.85], [5.316, 1.836, 11.349], [9.477, 14.442, 11.963], [4.018, 6.596, 6.545], [7.235, 1.677, 5.352], [0.971, 14.391, 9.727], [12.012, 0.303, 4.661]], "Si": [[12.884, 3.269, 12.101], [6.636, 0.436, 10.112], [13.056, 4.062, 0.702], [9.9, 9.96, 13.989], [13.708, 8.218, 3.247], [12.274, 10.392, 11.348], [5.198, 9.274, 8.603], [1.785, 13.841, 11.783], [1.975, 9.537, 2.113], [6.065, 3.657, 5.49], [1.133, 4.912, 13.109], [4.332, 0.256, 12.696], [6.592, 1.609, 7.525], [2.844, 7.301, 12.801], [5.161, 10.688, 3.759], [7.819, 9.475, 2.102], [7.937, 7.941, 13.632]]}}, "run_times": ["melt and quench on a learned NEP in LAMMPS, and an anneal on PET-MAD-S 1.6, 6 runs (100 atoms): 799 to 1,347 s each on 4 vCPUs (AMD EPYC).", "r²SCAN+rVV10 relaxation in VASP, 6 runs (100 atoms): 389 to 868 s each on 16 vCPUs (AMD EPYC, Intel Xeon).", "r²SCAN response to a field in VASP, 4 runs (100 atoms): 1,480 to 4,126 s each on 16 vCPUs (AMD EPYC, Intel Xeon).", "r²SCAN+rVV10 force constants in VASP, 4 runs (100 atoms): 503 to 1,401 s each on 16 vCPUs (AMD EPYC).", "r²SCAN+rVV10 elastic constants in VASP, 6 runs (100 atoms): 699 to 1,281 s each on 16 vCPUs (AMD EPYC, Intel Xeon).", "HSE06 levels in VASP, 4 runs (100 atoms): 214 to 340 s each on 16 vCPUs (AMD EPYC).", "r²SCAN optical spectrum in VASP, 4 runs (100 atoms): 372 to 684 s each on 16 vCPUs (AMD EPYC, Intel Xeon)."]}